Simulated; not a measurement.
{"formula": "Cd(N2H5)2(SO4)2", "space_group": "P-1", "property": "band gap", "method": {"name": "HSE06, without phonons or spin–orbit coupling, but for the values that name the coupling", "program": "dft"}, "notes": ["Coordinates of k are in the reciprocal axes of the conventional cell."], "caution": "The crystal's structure or ground state is in some doubt; see the notes after the results.", "values": {"band_gap_eV": 6.4, "gap_type": "indirect", "valence_top_at": "zone-boundary point k = (0, 0.5, −0.5)", "conduction_bottom_at": "Γ", "least_direct_gap_eV": 6.74, "least_direct_gap_at": "Γ", "band_gap_with_spin_orbit_eV": 6.4}, "structure": {"cell": {"a": 5.494, "b": 5.816, "c": 7.297, "alpha": 92.7, "beta": 103.32, "gamma": 99.73}, "sites": [["Cd", "1a", 0, 0, 0], ["N", "2i", 0.0792, 0.8178, 0.275], ["N", "2i", 0.2775, 0.6817, 0.2857], ["H", "2i", 0.08, 0.2954, 0.7113], ["H", "2i", 0.1368, 0.9282, 0.3962], ["H", "2i", 0.2332, 0.5628, 0.1694], ["H", "2i", 0.3029, 0.5975, 0.4096], ["H", "2i", 0.4439, 0.7973, 0.286], ["S", "2i", 0.3535, 0.731, 0.7774], ["O", "2i", 0.1523, 0.6935, 0.8852], ["O", "2i", 0.3091, 0.5236, 0.6391], ["O", "2i", 0.3346, 0.944, 0.6754], ["O", "2i", 0.3935, 0.2482, 0.0908]], "relaxed_in": "r²SCAN+rVV10", "starting_structure": "a measured one from the Crystallography Open Database"}, "ground_state": {"method": "r²SCAN+rVV10", "program": "dft", "energy_above_hull_meV_per_atom": 98, "band_gap_eV": 5.12, "magnetic_order": "none"}, "notes_on_the_results": {"notes": ["Spin–orbit coupling doesn't change the gap in r²SCAN on this structure, and so is taken not to change HSE06's.", "The remaining notes are on the crystal's structure and ground state.", "Learned potentials relaxed some other structures of this formula and put them higher, and DFT didn't calculate them, so one may still be lower."], "on_the_method": {"known_error": "In our tests on 19 crystals other than halides to which it gave over 6 eV, HSE06 missed the measured gap, mostly an edge of absorption, by 0.65 eV on average, and was usually too narrow."}}, "run_times": {"this_property": ["HSE06 single point with band energies (25 atoms, 24 k-points, bands at 5 k-points): 23 s on 16 vCPUs (AMD EPYC).", "r²SCAN single point (25 atoms, 48 k-points): 13 s on 4 vCPUs (AMD EPYC).", "r²SCAN single point (25 atoms, 196 k-points): 12 s on 16 vCPUs (AMD EPYC).", "r²SCAN single point with band energies, 2 runs (25 atoms, 48 k-points): 7 s (bands at 14 k-points) and 13 s (bands at 185 k-points) on 16 vCPUs (AMD EPYC).", "r²SCAN+SOC single point with band energies (25 atoms, 48 k-points, with a search for the band edges over many further k-points): 13 s on 16 vCPUs (AMD EPYC).", "Together these used 19 vCPU-minutes.", "Of these, the runs added for a study of the band edges with spin–orbit coupling (methods run: r²SCAN, r²SCAN+SOC) used 13 vCPU-minutes.", "A calculation may also rest on runs that weren't added for it."]}}